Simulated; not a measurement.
{"formula": "Li3Cr2(PO4)2F2", "space_group": "P-1", "property": "refractive index and optical absorption", "method": {"name": "r²SCAN+U by independent particles, moved to HSE06's gap, without excitons, local fields, phonons or spin–orbit coupling", "program": "dft", "known_error": "We have no test on magnets, and in our tests on 54 other crystals with direct gaps over 1.2 eV, it missed the refractive index measured below the gap by 3% on average."}, "notes": ["The onsets share the error of HSE06's gap. In our tests on 44 magnetic insulators of 3d metals, HSE06 missed the measured gap, mostly an edge of absorption, by 0.7 eV on average, and was usually too wide.", "Coordinates of k are in the reciprocal axes of the conventional cell.", "The remaining notes are on the crystal's structure and ground state.", "In our tests on oxides, the gap in r²SCAN with a U missed measured ones by 0.5 eV on average, and was about as often too wide as too narrow.", "r²SCAN+U can choose the wrong magnetic order, or give one to a crystal that really has none."], "caution": "Some of these results are doubtful; see the notes after them.", "values": {"refractive_index_at_long_wavelengths": 1.69, "electronic_permittivity": 2.84, "refractive_index_at_589_nm": 1.74, "refractive_index_at_589_nm_by_polarisation": {"at 41° from b": 1.69, "at 49° from b": 1.72, "at 16° from c": 1.8}, "birefringence_at_long_wavelengths": 0.042, "birefringence_at_589_nm": 0.103, "abbe_number": null, "onset_of_direct_absorption_at_1_per_μm_eV": 2.72, "onset_above_band_gap_eV": 0.06, "onset_of_direct_absorption_at_10_per_μm_eV": 2.8, "direct_absorption_at_589_nm_per_μm": 0, "efficiency_of_an_ideal_solar_cell_0.5_μm_thick_by_direct_absorption_percent": 6.4}, "structure": {"cell": {"a": 5.2, "b": 5.206, "c": 7.439, "alpha": 105.88, "beta": 107.12, "gamma": 97.45}, "sites": [["Li", "1a", 0, 0, 0], ["Li", "2i", 0.4156, 0.2604, 0.3518], ["Cr", "1c", 0, 0.5, 0], ["Cr", "1g", 0, 0.5, 0.5], ["P", "2i", 0.3644, 0.1752, 0.7386], ["O", "2i", 0.2046, 0.2467, 0.8823], ["O", "2i", 0.2532, 0.879, 0.598], ["O", "2i", 0.3287, 0.8097, 0.1459], ["O", "2i", 0.3502, 0.3733, 0.6153], ["F", "2i", 0.0879, 0.3327, 0.2044]], "relaxed_in": "r²SCAN+U (U = 1 eV on Cr)", "starting_structure": "a calculated one from the Materials Project"}, "ground_state": {"method": "r²SCAN+U", "program": "dft", "energy_above_hull_meV_per_atom": 36, "magnetic_order": "ferromagnetic"}, "notes_on_the_results": {"notes": ["Every transition is moved up by 1.46 eV, which makes the least direct gap 2.71 eV, as in HSE06. The band gap in HSE06 is 2.66 eV, and without phonons nothing is absorbed between the two.", "The transition across r²SCAN+U's least direct gap, at the zone-boundary point k = (0.5, 0.5, −0.5), is weak: its Kane energy 2|p|²/m is 0.01 eV, as a mean over polarisations. No transition at that point up to 3.0 eV higher has a mean Kane energy of 1 eV. But absorption is strong just above that gap, so the transition across the least direct gap doesn't describe the edge.", "Some polarisation reaches 1 per μm at 2.71 eV, but from 3.23 to 3.63 eV none does, and only at 3.79 eV do they all. The first polarisation lies at 13° from c and the last at 35° from c, 24° apart. In between, the strongest absorption falls back to 0.00 per μm, at 3.40 eV.", "Up to 10 eV, the mean ε₂, smoothed by 0.1 eV, has peaks of 1.1 at 2.9 eV, 0.46 at 3.8 eV, 1.1 at 7.1 eV and 1.3 at 8.3 eV.", "The mean index rises by 0.0914 from 656 to 486 nm, for an Abbe number of 8.1, which doesn't count, since the crystal absorbs at or near those wavelengths.", "Sunlight (AM1.5G) offers 4.4 mA/cm² above the band gap of 2.66 eV, of which a film 500 nm thick on a mirror, with no reflection at its front, absorbs 3.0 by direct transitions. With only the radiative loss of a perfect absorber with that gap, a film's efficiency would be 6.4%. That is as uncertain as the absorption near the edge.", "The shift exceeds the gap that it corrects, so the strength of the absorption near the edge is uncertain. Where that absorption is strong, the index is uncertain too, even at long wavelengths. In a magnet one shift for all transitions is crude, and those within an ion's own shell, which colour many such crystals, are missing.", "A weaker band lies below the main absorption, and the onset at 1 per μm may be either's."]}, "run_times": {"this_property": ["HSE06 single point with band energies (17 atoms, 48 k-points, bands at 4 k-points, spin-polarised): 43 s on 16 vCPUs (AMD EPYC).", "r²SCAN+U single point with independent-particle optics (17 atoms, 384 k-points, 112 bands, k·p interpolation between the k-points, spin-polarised): 2.1 min on 16 vCPUs (Intel Xeon).", "r²SCAN+U single point with independent-particle optics (17 atoms, 384 k-points, 1 k-point for the optics, 32 empty bands, spin-polarised): 99 s on 16 vCPUs (Intel Xeon).", "Together these used 72 vCPU-minutes."]}}